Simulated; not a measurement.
{"series": "Loss of X from BIX2 as a radical, in the gas", "what_changes": "the ligand X", "about": "These values are gathered from the members' own records, and the series may have further members that aren't given here. A pair of members is compared in the methods that have both. The methods disagree on it if two put it in opposite orders, each by more than any stated margin, and it's otherwise too close to tell if one is within that margin. Signs are counted likewise. A percentage is null where the mean size is within the margin. Agreement between methods doesn't show that they're right.", "quantities": [{"quantity": "the reaction's enthalpy at 298 K, in kJ/mol", "methods_and_checks": ["Single points, in Gaussian bases, on PBE0-D3(BJ) structures, with shared vibrational and spin–orbit terms. CCSD(T) is in a triple-zeta basis, with MP2's correction to quadruple zeta. A member may never have been made. The check that follows covers only the members that are marked as within it. On 36 measured main-group bond enthalpies (nearly all to H, halogens or alkyls, and none of them to Ga or In), ωB97M-V is off by a mean of 10 kJ/mol (3.1%), and passes the marks that were set beforehand."], "members": [{"member": "BH2I (X = H)", "ωB97M-V": 439.0, "PBE0-D3(BJ)": 416.4, "r²SCAN-D4": 411.6, "ωB97M(2)": 435.5, "CCSD(T)": 431.7}, {"member": "BMe2I (X = Me)", "ωB97M-V": 443.4, "PBE0-D3(BJ)": 423.9, "r²SCAN-D4": 400.9, "ωB97M(2)": 440.4, "CCSD(T)": 429.1}, {"member": "BCl2I (X = Cl)", "ωB97M-V": 496.6, "PBE0-D3(BJ)": 481.5, "r²SCAN-D4": 473.3, "ωB97M(2)": 491.0, "CCSD(T)": 479.9}], "agreement": {"margin": 4.0, "all methods": {"on_each_member's_sign": {"agree": 3, "disagree": 0}, "on_each_pair's_order": {"agree": 2, "disagree": 1}}, "PBE0-D3(BJ) against ωB97M-V": {"on_each_member's_sign": {"agree": 3, "disagree": 0}, "on_each_pair's_order": {"agree": 3, "disagree": 0}, "mean_difference": -19.1, "mean_absolute_difference_as_percent_of_the_mean_size": 4.1, "mean_absolute_difference_in_changes_between_members_as_percent_of_their_mean_size": 13.0}, "r²SCAN-D4 against ωB97M-V": {"on_each_member's_sign": {"agree": 3, "disagree": 0}, "on_each_pair's_order": {"agree": 2, "disagree": 1}, "mean_difference": -31.1, "mean_absolute_difference_as_percent_of_the_mean_size": 6.8, "mean_absolute_difference_in_changes_between_members_as_percent_of_their_mean_size": 33.3}, "ωB97M(2) against ωB97M-V": {"on_each_member's_sign": {"agree": 3, "disagree": 0}, "on_each_pair's_order": {"agree": 3, "disagree": 0}, "mean_difference": -4.03, "mean_absolute_difference_as_percent_of_the_mean_size": 0.9, "mean_absolute_difference_in_changes_between_members_as_percent_of_their_mean_size": 4.5}, "CCSD(T) against ωB97M-V": {"on_each_member's_sign": {"agree": 3, "disagree": 0}, "on_each_pair's_order": {"agree": 2, "disagree": 0, "too_close_to_tell": 1}, "mean_difference": -12.8, "mean_absolute_difference_as_percent_of_the_mean_size": 2.8, "mean_absolute_difference_in_changes_between_members_as_percent_of_their_mean_size": 16.3}}}, {"quantity": "the length of the bond that breaks, in Å", "methods_and_checks": ["Relaxed in PBE0-D3(BJ), in the DFT code. On 33 measured gas-phase bond lengths, PBE0-D3(BJ) is off by a mean of 0.009 Å (0.5%), and passes the marks that were set beforehand."], "members": [{"member": "BH2I (X = H)", "PBE0-D3(BJ)": 1.187}, {"member": "BMe2I (X = Me)", "PBE0-D3(BJ)": 1.554}, {"member": "BCl2I (X = Cl)", "PBE0-D3(BJ)": 1.735}]}]}